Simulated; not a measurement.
{"formula": "SrTiGe2O7", "space_group": "C2", "property": "effective masses", "method": {"name": "r²SCAN without spin–orbit coupling or phonons, as the bare bands' conductivity masses, averaged over each edge's carriers at 300 K", "program": "The DFT code and BoltzTraP2 26.3.1"}, "notes": ["A carrier's mass is the harmonic mean over directions.", "The distance to the next band is the least at one k-point, among the states within 0.1 eV of the edge.", "Coordinates of k are in the reciprocal axes of the conventional cell.", "The remaining notes are on the crystal's structure and ground state.", "In a wide-gap oxide of Ti, V, Nb, Ta, Mo or W, the gap in r²SCAN is typically 0 to 15% below the measured edge of absorption, by our tests."], "caution": "Some of these results are doubtful; see the notes after them.", "values": {"electron_mass_mₑ": 7.8, "electron_masses_by_direction_mₑ": {"at 14° from [101]": 4.4, "at 8° from [10−1]": 8.4, "along b": 28}, "electron_density_of_states_mass_mₑ": 12, "effective_density_of_conduction_states_at_300_K_per_cm3": 1e+21, "conduction_bottom_at": "near k = (0.46, 0, −0.51)", "distance_to_the_next_conduction_band_eV": 0.23, "hole_mass_mₑ": 3.3, "hole_masses_by_direction_mₑ": {"at 11° from [10−1]": 1.7, "at 11° from [101]": 4.8, "along b": 8.9}, "hole_density_of_states_mass_mₑ": 4.0, "effective_density_of_valence_states_at_300_K_per_cm3": 2e+20, "valence_top_at": "Γ", "distance_to_the_next_valence_band_eV": 0.14}, "structure": {"cell": {"a": 7.033, "b": 8.495, "c": 4.776, "beta": 98.83}, "sites": [["Sr", "2a", 0, 0, 0], ["Ti", "2a", 0, 0.5842, 0], ["Ge", "4c", 0.2214, 0.2637, 0.4328], ["O", "2b", 0, 0.1758, 0.5], ["O", "4c", 0.1222, 0.7705, 0.2539], ["O", "4c", 0.166, 0.4348, 0.2293], ["O", "4c", 0.2027, 0.6168, 0.7837]], "relaxed_in": "r²SCAN", "starting_structure": "a calculated one from the Alexandria database"}, "ground_state": {"method": "r²SCAN", "program": "dft", "energy_above_hull_meV_per_atom": 56, "magnetic_order": "none"}, "notes_on_the_results": {"notes": ["The conduction band comes within 0.02 eV of its bottom at Γ too."], "on_the_method": {"known_error": "We have no test on bands as narrow as its electrons' and holes', whose masses depend strongly on the functional, and whose real carriers often hop as small polarons."}}, "run_times": {"this_property": ["r²SCAN single point with band energies, 3 runs (11 atoms, 75 k-points): from 9 s (bands at 1 k-point) to 25 s (bands at 114 k-points) on 4 vCPUs (AMD EPYC), summing to 58 s.", "r²SCAN single point with band energies, 3 runs (11 atoms, 75 k-points): from 15 s (bands at 301 k-points) to 18 s (bands at 320 k-points) on 16 vCPUs (AMD EPYC), summing to 50 s.", "BoltzTraP2, band interpolation and Boltzmann transport (11 atoms, 6 bands, 507 irreducible k-points): 13 s on 4 vCPUs (AMD EPYC).", "Together these used 18 vCPU-minutes."]}}